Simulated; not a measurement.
{"material": "amorphous SiO₂/largely crystalline HfO₂ with an oxide layer of 75% Dy and 25% Cs", "family": "dipole layers between amorphous silica and largely crystalline hafnia", "design": {"dopant": "Dy", "codopant": "Cs", "share": 25}, "added_cations_1e14_per_cm2": {"Cs": 1.81, "Dy": 5.44}, "method": "Learned potentials made this structure. NEP89 quenched the two films, and PET-MAD relaxed them, and then, with every mass set to 25 u, melted the middle of the stack at 5000 K, held it at 3200 K for 4.5 ps, cooled it to 1400 K in 9 ps and then to 100 K, and relaxed it. r²SCAN in our DFT code at 500 eV (PAW, Γ point, dipole correction) then relaxed it for up to 12 steps, towards 0.12 eV/Å. Atoms tagged 0 stayed where the potentials put them, and those tagged 2 moved as one body. The undoped stacks' and crystalline oxides' values were calculated beforehand in our DFT code, with the same PAW files. A threshold shift is the vacuum step of a blank, which is the same stack with a layer of HfO₂, less this stack's. The learned potential is poor for open 4f shells, so it melted Y in place of Dy, and only the DFT relaxation tells the two apart. There Dy is trivalent, with its 4f electrons held in the core, so their levels are left out of the gap.", "check_against_measurements": "This method missed its check: for six elements, differences between mean shifts were 0.32 V off, where 0.25 was allowed and predicting no change gives 0.44. That supports a large change's direction, and not its size. The other quantities are unchecked. No measured shift was compared for Cs. Measured with Dy alone, in other stacks: about −0.25 V from a 1 nm cap, of which an unknown share reached the interface (Van Elshocht et al., Journal of Vacuum Science and Technology B 27, 209, 2009).", "limits": "There is no silicon channel, gate metal or fixed charge, and the layer was put at the interface by hand. The potentials have no explicit long-range electrostatics. PET-MAD's energies favour large dipoles more than r²SCAN's do, so it probably exaggerates differences between layers. The slab's free faces can set its gap. The melt's height is fixed by an assumed volume for each oxide, which the added thickness mostly repeats.", "note": "This is one small glass. Its step scatters from glass to glass by 0.6 to 1.2 V, depending on the layer, so only the mean of many is a prediction. A state's shares are as our DFT code divides it among the atoms, and another division would give other shares.", "caution": "Some of these results are doubtful; see the notes after them.", "zero_of_the_shifts": "The blank only adds HfO₂ to HfO₂, which should shift nothing, yet its vacuum step lies 0.26 ± 0.05 V from that of the stack with no layer, for an unknown cause. So the zero of these shifts is unsure by about that much, and those from the blank were mostly more negative than the measured ones.", "threshold_shift_of_all_cells_V": {"mean": -0.76, "standard_error": 0.079, "cells": 125, "mean_from_the_stack_with_no_layer": -0.489}, "r2SCAN": {"vacuum_step_hafnia_less_silica_eV": -1.15, "slab_gap_eV": 4.309, "highest_filled_state_shares": {"O": 0.95, "Si": 0.03, "Hf": 0.0, "Dy": 0.01, "Cs": 0.01}, "lowest_empty_state_shares": {"O": 0.52, "Si": 0.02, "Hf": 0.3, "Dy": 0.13, "Cs": 0.03}, "threshold_shift_V": -0.421, "largest_force_left_eV_per_angstrom": 0.046, "dopants": {"Cs": {"effective_coordination_number": 8.44, "oxygen_bond_angstrom": 3.355, "share_of_its_oxygens_on_Si": 0.65, "share_of_its_oxygens_on_Hf": 0.47}, "Dy": {"effective_coordination_number": 5.21, "oxygen_bond_angstrom": 2.265, "share_of_its_oxygens_on_Si": 0.43, "share_of_its_oxygens_on_Hf": 0.68}}, "Si_O_Si_bridges": 42, "oxygens_on_one_Si": 12, "O_O_bonds": 0}, "structure_from_the_learned_potentials": {"cell_angstrom": [10.5, 10.5, 30.0], "elements": "O Si Si O O Si Si O O Si O O O O O O Si Si O O O O O Si O O O O O Si O O Si Si Si O O O O O Si O Si O O Si O Si O O O O O O Si Si Si O Si O Si O O O O O Si Si Si O O O O O O O Hf O O Hf Hf O Hf O Hf O O Hf O O O Hf O O Hf O Hf O O Hf O O O O Hf O O O Hf Hf O O O Hf O Hf O Hf O O O Hf O Hf O Hf O O O Hf O O Hf O O Hf O Hf O O O Hf O O O Dy O Dy O O Dy O Dy Cs O O Dy O O O Dy Cs", "tags": "011101101001001000001100111100000101100011010011010001100011010011011000122121121211212112122221111211222212211222212111211221121211122122112122111111111111111111", "positions_angstrom": [[3.617, 1.126, 7.596], [2.839, 2.429, 11.661], [0.339, 0.594, 12.037], [7.912, 1.075, 10.329], [2.63, 7.328, 5.769], [5.094, 1.111, 13.426], [5.714, 8.965, 12.794], [6.095, 4.151, 6.006], [4.878, 6.42, 15.49], [1.507, 3.139, 6.392], [9.418, 0.23, 6.223], [1.843, 8.429, 10.06], [2.141, 4.634, 6.153], [0.182, 6.115, 6.215], [5.996, 2.78, 10.37], [10.441, 2.784, 6.059], [6.279, 2.517, 6.196], [1.749, 6.162, 6.545], [7.219, 9.412, 7.074], [8.988, 1.961, 8.146], [6.356, 8.57, 14.183], [8.517, 5.278, 10.753], [2.459, 2.173, 5.495], [8.832, 9.543, 7.175], [8.031, 5.567, 13.324], [6.618, 9.631, 11.566], [7.977, 7.752, 10.525], [2.343, 7.11, 12.227], [9.32, 8.074, 6.779], [2.61, 7.685, 8.864], [4.846, 8.746, 6.536], [6.202, 2.205, 7.795], [6.778, 5.261, 6.996], [7.587, 4.838, 11.987], [9.443, 6.507, 7.151], [10.434, 0.938, 10.467], [5.934, 4.977, 12.038], [1.699, 2.822, 7.987], [9.465, 6.393, 8.782], [7.808, 2.2, 5.744], [8.88, 6.974, 16.271], [5.38, 7.692, 11.697], [3.26, 8.761, 6.312], [5.616, 4.033, 16.573], [5.09, 1.649, 5.479], [9.194, 1.832, 6.521], [2.975, 1.738, 10.165], [1.256, 8.058, 11.512], [9.324, 9.931, 8.674], [8.46, 8.516, 16.444], [3.969, 6.852, 9.178], [2.619, 8.9, 7.79], [6.53, 4.688, 8.496], [9.694, 0.878, 13.147], [7.127, 2.076, 11.288], [3.077, 2.262, 8.623], [6.088, 8.315, 7.442], [6.265, 6.781, 6.952], [9.156, 6.685, 10.32], [1.556, 1.662, 12.34], [3.602, 1.123, 5.965], [4.038, 2.13, 12.784], [8.343, 5.433, 6.652], [1.749, 6.509, 8.152], [4.566, 10.092, 13.128], [9.034, 6.116, 17.704], [5.746, 3.326, 8.873], [9.219, 0.891, 9.394], [6.508, 8.348, 10.57], [5.972, 8.356, 9.074], [3.092, 10.142, 5.462], [4.138, 3.494, 8.723], [4.208, 10.115, 20.109], [0.28, 7.885, 22.514], [0.329, 9.636, 24.469], [9.242, 8.342, 19.395], [1.695, 9.634, 22.994], [7.707, 3.418, 15.07], [3.604, 1.859, 16.943], [6.944, 2.628, 23.013], [0.507, 7.704, 20.23], [5.533, 0.882, 22.524], [0.729, 5.59, 17.291], [6.703, 2.621, 20.956], [9.536, 4.379, 24.105], [0.848, 9.513, 12.193], [8.388, 9.632, 24.535], [0.399, 4.363, 20.457], [2.435, 5.265, 16.418], [8.055, 4.378, 22.726], [7.591, 2.466, 17.709], [6.944, 6.129, 23.012], [3.131, 9.632, 24.529], [8.39, 6.132, 24.534], [1.695, 2.634, 22.992], [6.781, 9.661, 20.772], [8.017, 6.646, 19.474], [4.488, 7.33, 17.991], [8.008, 3.228, 11.998], [6.947, 9.63, 23.008], [1.006, 1.295, 18.517], [5.105, 2.209, 19.08], [5.574, 2.628, 24.485], [5.528, 4.377, 22.526], [1.694, 6.134, 22.994], [2.81, 7.885, 22.71], [9.094, 0.494, 19.339], [8.058, 7.88, 22.721], [9.534, 7.881, 24.104], [9.633, 2.043, 17.92], [6.526, 6.185, 20.835], [5.53, 7.873, 22.526], [8.388, 2.628, 24.538], [9.536, 0.881, 24.103], [5.575, 6.126, 24.485], [5.704, 0.788, 20.462], [0.278, 4.383, 22.513], [8.159, 9.709, 18.119], [9.63, 5.962, 20.418], [6.866, 8.055, 18.54], [0.331, 2.634, 24.47], [5.813, 4.258, 20.207], [6.342, 10.451, 17.49], [4.277, 4.382, 24.107], [5.573, 9.63, 24.476], [4.206, 5.534, 17.199], [1.614, 6.117, 20.926], [2.812, 0.882, 22.708], [9.702, 2.862, 19.885], [4.277, 7.881, 24.107], [4.174, 4.622, 19.138], [9.856, 3.798, 16.914], [0.293, 0.937, 20.387], [2.808, 4.386, 22.711], [0.33, 6.132, 24.471], [5.523, 1.869, 17.024], [0.283, 0.888, 22.513], [4.278, 0.881, 24.105], [1.156, 9.613, 20.743], [1.345, 4.276, 18.711], [8.061, 0.88, 22.718], [7.821, 4.275, 16.93], [3.132, 2.633, 24.521], [3.131, 6.135, 24.526], [2.801, 4.025, 11.552], [2.85, 2.598, 18.792], [10.31, 6.649, 15.642], [5.101, 8.177, 20.075], [10.398, 7.148, 11.242], [6.538, 1.375, 12.654], [6.204, 5.077, 14.39], [1.103, 7.181, 18.395], [5.972, 8.113, 16.337], [0.439, 4.731, 13.392], [1.622, 2.56, 20.87], [7.472, 6.227, 15.867], [3.919, 5.897, 11.164], [7.063, 4.906, 18.776], [9.111, 0.595, 16.587], [5.669, 1.294, 14.946], [8.156, 1.384, 14.57], [1.445, 9.51, 15.799]]}, "structure_after_r2SCAN": {"cell_angstrom": [10.5, 10.5, 30.0], "elements": "O Si Si O O Si Si O O Si O O O O O O Si Si O O O O O Si O O O O O Si O O Si Si Si O O O O O Si O Si O O Si O Si O O O O O O Si Si Si O Si O Si O O O O O Si Si Si O O O O O O O Hf O O Hf Hf O Hf O Hf O O Hf O O O Hf O O Hf O Hf O O Hf O O O O Hf O O O Hf Hf O O O Hf O Hf O Hf O O O Hf O Hf O Hf O O O Hf O O Hf O O Hf O Hf O O O Hf O O O Dy O Dy O O Dy O Dy Cs O O Dy O O O Dy Cs", "tags": "011101101001001000001100111100000101100011010011010001100011010011011000122121121211212112122221111211222212211222212111211221121211122122112122111111111111111111", "positions_angstrom": [[3.617, 1.126, 7.596], [2.783, 2.383, 11.639], [0.29, 0.557, 12.021], [7.85, 0.963, 10.289], [2.63, 7.328, 5.769], [4.967, 0.965, 13.299], [5.515, 8.849, 12.699], [6.095, 4.151, 6.006], [4.533, 5.994, 15.183], [1.507, 3.139, 6.392], [9.418, 0.23, 6.223], [1.817, 8.413, 10.048], [2.141, 4.634, 6.153], [0.182, 6.115, 6.215], [5.919, 2.661, 10.323], [10.441, 2.784, 6.059], [6.279, 2.517, 6.196], [1.749, 6.162, 6.545], [7.219, 9.412, 7.074], [8.988, 1.961, 8.146], [5.956, 8.446, 14.147], [8.654, 5.149, 10.774], [2.459, 2.173, 5.495], [8.832, 9.543, 7.175], [7.791, 5.444, 13.258], [6.642, 9.454, 11.638], [7.882, 7.536, 10.539], [2.315, 7.078, 12.199], [9.32, 8.074, 6.779], [2.61, 7.685, 8.864], [4.846, 8.746, 6.536], [6.202, 2.205, 7.795], [6.778, 5.261, 6.996], [7.528, 4.753, 11.861], [9.443, 6.507, 7.151], [10.389, 0.96, 10.468], [5.878, 4.905, 11.738], [1.699, 2.822, 7.987], [9.465, 6.393, 8.782], [7.808, 2.2, 5.744], [8.492, 6.617, 16.013], [5.249, 7.612, 11.589], [3.26, 8.761, 6.312], [5.259, 3.638, 16.329], [5.09, 1.649, 5.479], [9.194, 1.832, 6.521], [2.961, 1.699, 10.149], [1.235, 8.037, 11.5], [9.324, 9.931, 8.674], [8.037, 8.134, 16.263], [3.969, 6.852, 9.178], [2.619, 8.9, 7.79], [6.53, 4.688, 8.496], [9.623, 0.808, 13.107], [7.051, 1.97, 11.229], [3.077, 2.262, 8.623], [6.088, 8.315, 7.442], [6.265, 6.781, 6.952], [9.163, 6.604, 10.326], [1.517, 1.609, 12.328], [3.602, 1.123, 5.965], [3.987, 2.122, 12.778], [8.343, 5.433, 6.652], [1.749, 6.509, 8.152], [4.382, 10.027, 12.815], [8.677, 5.705, 17.421], [5.746, 3.326, 8.873], [9.188, 0.88, 9.387], [6.473, 8.238, 10.571], [5.972, 8.356, 9.074], [3.092, 10.142, 5.462], [4.138, 3.494, 8.723], [3.885, 9.651, 19.83], [-0.044, 7.405, 22.167], [0.005, 9.156, 24.122], [8.877, 7.892, 19.162], [1.371, 9.155, 22.647], [7.365, 3.138, 14.786], [3.279, 1.429, 16.655], [6.62, 2.148, 22.666], [0.166, 7.238, 19.914], [5.209, 0.403, 22.177], [0.358, 5.192, 16.947], [6.385, 2.138, 20.603], [9.212, 3.899, 23.758], [0.812, 9.488, 12.167], [8.064, 9.152, 24.188], [0.047, 3.929, 20.134], [2.054, 4.855, 16.061], [7.731, 3.898, 22.379], [7.259, 2.089, 17.376], [6.62, 5.649, 22.665], [2.807, 9.153, 24.182], [8.066, 5.652, 24.187], [1.371, 2.154, 22.645], [6.481, 9.152, 20.433], [7.648, 6.185, 19.209], [4.076, 6.924, 17.678], [7.915, 3.137, 11.906], [6.623, 9.15, 22.661], [0.672, 0.878, 18.174], [4.665, 1.92, 18.86], [5.25, 2.148, 24.138], [5.204, 3.898, 22.179], [1.37, 5.655, 22.647], [2.486, 7.405, 22.363], [8.807, 0.061, 19.112], [7.734, 7.4, 22.374], [9.21, 7.401, 23.757], [9.278, 1.644, 17.677], [6.17, 5.72, 20.535], [5.206, 7.394, 22.179], [8.065, 2.148, 24.191], [9.212, 0.401, 23.756], [5.251, 5.646, 24.138], [5.425, 0.296, 19.989], [-0.046, 3.903, 22.166], [7.787, 9.264, 18.005], [9.284, 5.513, 20.123], [6.474, 7.578, 18.284], [0.007, 2.154, 24.123], [5.427, 3.77, 19.904], [5.986, 10.262, 17.81], [3.953, 3.902, 23.76], [5.249, 9.15, 24.128], [3.807, 5.124, 16.893], [1.289, 5.653, 20.577], [2.488, 0.402, 22.361], [9.359, 2.425, 19.595], [3.953, 7.401, 23.76], [3.8, 4.266, 18.811], [9.501, 3.371, 16.6], [0.027, 0.461, 20.063], [2.484, 3.907, 22.364], [0.006, 5.652, 24.124], [5.19, 1.542, 16.839], [-0.041, 0.408, 22.166], [3.954, 0.401, 23.758], [0.849, 9.136, 20.397], [0.953, 3.871, 18.366], [7.737, 0.4, 22.371], [7.488, 3.922, 16.66], [2.808, 2.153, 24.174], [2.807, 5.655, 24.179], [2.724, 3.972, 11.518], [2.463, 2.24, 18.462], [9.914, 6.308, 15.366], [4.744, 7.699, 19.809], [10.366, 7.149, 11.238], [6.422, 1.259, 12.566], [5.902, 4.69, 14.102], [0.743, 6.764, 18.065], [5.597, 7.62, 16.129], [0.282, 4.522, 13.171], [1.305, 2.12, 20.52], [7.06, 5.865, 15.663], [3.835, 5.836, 11.091], [6.729, 4.439, 18.521], [8.732, 0.162, 16.397], [5.514, 0.928, 14.832], [7.969, 1.117, 14.46], [1.171, 9.28, 15.772]]}, "notes_on_the_results": {"known_limit": "Where our DFT code holds a lanthanide's 4f shell in the core, it uses pslibrary's PAW files with an added f projector. That projector was set by agreement with VASP, so a repeat in VASP isn't wholly independent. "}, "run_times": ["melt and quench of 2 cells with the learned potential PET-MAD, 64 runs (162 atoms): 1,912 to 5,877 s each on 4 vCPUs (AMD EPYC, Intel Xeon).", "r²SCAN relaxation in our DFT code, 126 runs (162 atoms): 134 to 1,678 s each on 16 vCPUs (AMD EPYC, Intel Xeon).", "HSE06 single point in our DFT code, 4 runs (162 atoms): 499 to 772 s each on 16 vCPUs (AMD EPYC)."]}